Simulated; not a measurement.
{"formula": "Ni2Cu3Zn3", "space_group": "Pmmm", "property": "relaxed structure and formation energy", "method": {"name": "r²SCAN", "program": "dft", "known_error": "On alloys and other crystals with few anions or none in our tests, it missed measured formation enthalpies by 0.05 eV per atom and volumes by 1.5% on average. Its competing phases and elements may have used any of our builds. Put on one zero, their energies agreed within 0.13 meV per atom in nine of ten, but about one magnetic run in fifty ended in another state."}, "notes": ["A learned potential took the relaxation's first steps, and DFT finished it. No distortion of lower symmetry was looked for, except any that an order of spins or orbitals brings, so the crystal may be unstable against one.", "The hull is built from a list of measured and predicted phases of these elements, in the same method. Most of those were relaxed by a learned potential and then loosely by DFT, which in a few left the potential's cell as it was.", "In our tests the cohesive energies of 22 transition metals missed by 0.4 eV per atom on average, and a compound carries its elements' errors in proportion.", "The states at the Fermi level are averaged over about 0.1 eV.", "A label such as Cu1 counts that element's sites, in the structure's order.", "The formation energy is relative to ferromagnetic fcc Ni, fcc Cu and hcp Zn.", "Our list of phases has no other structure of this formula, so none was compared."], "structure": {"cell": {"a": 3.636, "b": 3.69, "c": 7.003}, "sites": [["Ni", "2q", 0, 0, 0.2507], ["Cu", "1e", 0, 0.5, 0], ["Cu", "2t", 0.5, 0.5, 0.2469], ["Zn", "1b", 0.5, 0, 0], ["Zn", "1d", 0.5, 0, 0.5], ["Zn", "1g", 0, 0.5, 0.5]], "relaxed_in": "r²SCAN", "before_relaxation": {"source": "a calculated one from the Alexandria database", "space_group": "Pmmm", "cell": {"a": 3.693, "b": 3.729, "c": 7.137}, "sites": [["Ni", "2q", 0, 0, 0.2498], ["Cu", "1e", 0, 0.5, 0], ["Cu", "2t", 0.5, 0.5, 0.247], ["Zn", "1b", 0.5, 0, 0], ["Zn", "1d", 0.5, 0, 0.5], ["Zn", "1g", 0, 0.5, 0.5]]}}, "values": {"formation_energy_eV_per_atom": -0.142, "energy_above_hull_meV_per_atom": 23, "cohesive_energy_eV_per_atom": 3.32, "band_gap_eV": 0.0, "states_at_fermi_level_per_eV_per_atom": 0.4, "unenhanced_sommerfeld_coefficient_mJ_per_K2_per_mol_of_atoms": 0.94, "density_g_per_cm3": 8.91, "volume_Å3_per_atom": 11.74, "magnetic_order": "none", "dimensions_of_bonding": 3, "is_polar": false, "nearest_neighbours_Å": {"Cu–Cu": 2.51, "Ni–Zn": 2.52, "Cu–Zn": 2.53}, "neighbours": {"Ni": "6 Zn (2 at 2.52, 2 at 2.53 and 2 at 2.54 Å) and 6 Cu (2 at 2.55 and 4 at 2.59 Å) [cuboctahedron]", "Cu1": "4 Cu at 2.51 Å, 4 Ni at 2.55 Å and 4 Zn at 2.59 Å [cuboctahedron]", "Cu2": "2 Cu at 2.51 Å, 6 Zn (2 at 2.53, 2 at 2.54 and 2 at 2.56 Å) and 4 Ni at 2.59 Å [cuboctahedron]", "Zn1": "4 Ni at 2.53 Å and 8 Cu (4 at 2.53 and 4 at 2.59 Å) [cuboctahedron]", "Zn2": "4 Ni at 2.52 Å, 4 Cu at 2.56 Å and 4 Zn at 2.59 Å [cuboctahedron]", "Zn3": "4 Cu at 2.54 Å, 4 Ni at 2.54 Å and 4 Zn at 2.59 Å [cuboctahedron]"}, "shortest_distances_of_other_pairs_Å": {"Ni–Ni": 3.49}, "lowest_mixture_of_other_formulas": [{"formula": "Cu3Zn", "space_group": "Pm-3m", "share_of_atoms": 0.5, "formation_energy_eV_per_atom": -0.076, "structure_is_by_analogy": true}, {"formula": "NiZn", "space_group": "P4/mmm", "share_of_atoms": 0.5, "formation_energy_eV_per_atom": -0.254, "structure_is_from": "the Materials Project"}], "energy_above_that_mixture_meV_per_atom": 23}, "notes_on_the_results": {"notes": ["The relaxed crystal is itself among the listed phases, one from Alexandria.", "No lower state came from starting with parallel or opposed spins."]}, "run_times": {"relaxation_and_ground_state": ["The learned potential PET-OMat, first guess at the structure, which DFT may not use (8 atoms): 11 s on 4 vCPUs (Intel Xeon).", "r²SCAN single point, 9 runs (8 atoms): from 9 s (392 k-points, light settings) to 35 s (392 k-points, spin-polarised, light settings) on 4 vCPUs (AMD EPYC), summing to 2.9 min.", "r²SCAN single point, 4 runs (16 atoms, 192 k-points, spin-polarised, light settings): 9 to 16 s each on 16 vCPUs (AMD EPYC), summing to 49 s.", "r²SCAN relaxation, 2 runs (8 atoms): 11 s (392 k-points, 7 steps) and 17 s (900 k-points, 5 steps) on 16 vCPUs (AMD EPYC).", "r²SCAN single point with band energies (8 atoms, 448 k-points, bands at 390 k-points): 10 s on 16 vCPUs (AMD EPYC).", "Together these used 36 vCPU-minutes."]}}